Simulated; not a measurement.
{"formula": "NbV2W3Mo6", "space_group": "Cmmm", "property": "optical response and colour of a metal", "method": {"name": "r²SCAN", "program": "dft", "known_error": "In our tests on 21 metals, its reflectance near 633 nm missed the measured one by 4 percentage points in the median, but by 19 to 28 in copper, TiN and AuAl₂, and in an earlier test by 38 in VN."}, "notes": ["The spectrum is that of independent particles, without local fields or spin–orbit coupling. The free electrons' damping isn't calculated, but taken as 0.1 eV. The transitions between bands are smeared by 0.1 eV, and their lifetimes, which would smooth peaks and dips, are left out.", "A reflectance is a flat surface's at normal incidence, and the colour is that of its mirror reflection in daylight. They and ε are means over polarisations. The film is free-standing and has that mean ε, and the sunlight is AM1.5G. The sphere is far smaller than the wavelength, and a value for a range is a mean over photon energy.", "The lowest plasmon is taken as the first energy at which ε₁ rises through zero with an ε₂ under 2, or under 5 if that zero is sharp. The strongest peak of energy loss can lie far higher. Over 8 eV ε₁ often grazes zero, so the plasmon can be many eV wide, and another zero could have counted. Its energy hasn't been tested against measurement."], "structure": {"cell": {"a": 4.462, "b": 9.414, "c": 8.848}, "sites": [["Nb", "2a", 0, 0, 0], ["V", "4i", 0, 0.3314, 0], ["W", "2d", 0, 0, 0.5], ["W", "4j", 0, 0.3334, 0.5], ["Mo", "4l", 0, 0.5, 0.2476], ["Mo", "8n", 0, 0.1682, 0.248]], "relaxed_in": "r²SCAN", "starting_structure": "a calculated one from the Alexandria database"}, "values": {"unscreened_plasma_energy_of_free_electrons_eV": 6.54, "least_unscreened_plasma_energy_over_polarisations_eV": 6.13, "polarisation_of_plasmon_and_onset": "along a", "lowest_plasmon_eV": 10.9, "interband_onset_eV": null, "reflectance_percent": {"450 nm": 59, "550 nm": 58, "633 nm": 60, "650 nm": 61}, "permittivity_at_633_nm": {"ε1": -2.3, "ε2": 27}, "interband_ε2": {"0.5 eV": 64, "0.75 eV": 42, "1 eV": 38, "1.25 eV": 37, "1.5 eV": 34, "2 eV": 26, "3 eV": 22, "5 eV": 20}, "plasmonic_quality_−ε1/ε2_at_633_nm": 0.08, "colour_CIELAB": {"L*": 81, "a*": 1, "b*": 0, "C*": 1}, "sunlight_absorbed_by_an_opaque_piece_percent": 34, "daylight_through_a_10_nm_film_percent": 16, "width_of_hyperbolic_range_eV": 0.0, "absorption_of_a_small_sphere_in_water_um2_per_um3": {"400 to 700 nm": 10, "700 to 1350 nm": 3.8}, "mean_interband_ε2_from_800_to_2500_nm": 41}, "ground_state": {"method": "r²SCAN", "program": "dft", "energy_above_hull_meV_per_atom": 51, "magnetic_order": "none"}, "notes_on_the_results": {"notes": ["The free electrons' plasma energy is 6.54 eV (6.8 along a, 6.6 along b and 6.1 along c). The plasmon is given for light polarised along a, where the crystal conducts best. That polarisation's ε₁ first rises through zero at 1.99 eV, but with an ε₂ of 25 that is too damped to count as a plasmon. The lowest zero that is sharp, or has little loss, is the plasmon at 10.90 eV.", "For light polarised along a, the ε₂ of the transitions between bands is already over 1 at 0.3 eV, the lowest energy that is looked at, so no onset is given. A clear window, in which it stays under 1 just above the plasmon, is looked for only where the plasmon lies under 5 eV.", "At 633 nm, depending on the polarisation, it reflects 58% along a, 61% along b and 61% along c, a contrast of 4 points by the unrounded values.", "The absorption of a small sphere of it in water has no strong, clear peak between 0.5 and 5 eV, but rises to 25 μm² per μm³ by 5 eV. The sphere's plasmon needs ε₁ near −3.5 and a small ε₂.", "From 3.06 eV to 3.46 eV, ε₁ is negative for one polarisation and positive for another, and that is the widest of several such stretches. But to count as hyperbolic it has to be larger in size than ε₂ in both, and no such range is 0.05 eV wide. Within that stretch it comes nearest at 3.22 eV, where ε is −1.1 + 21i along a, −0.73 + 20i along b and 1.0 + 20i along c."]}, "run_times": {"this_property": ["r²SCAN single point with independent-particle optics (12 atoms, 400 k-points, 200-point k-mesh for the optics, 202 bands, k·p interpolation between the k-points): 4.6 min on 4 vCPUs (AMD EPYC)."]}}